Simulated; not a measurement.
{"formula": "LaP2", "space_group": "Cc", "property": "surface energy and band edges", "of": {"face": "(0 2 1)", "terminations": ["P, with P at 0.11 Å and La at 0.20 Å beneath it as cut", "La, with P at 0.39 Å and LaP2 at 0.61 Å beneath it as cut"]}, "method": {"name": "r²SCAN on a slab, with HSE06 for the band edges that are marked so", "program": "dft", "known_error": "We haven't tested such a face's values against measurement."}, "notes": ["The surface stress is rough: in our test on one face of a metal, it went from 0.8 to 1.9 N/m with the mesh and the thickness.", "The cut breaks 20.2 La–P (3.00 to 3.38 Å) and 0.8 P–P (2.21 Å) bonds per nm², besides 0.8 La–P (3.51 Å) contacts, for the two new faces together.", "The slab's two sides differ, so its energy and stress are their means, and any pair of numbers is in the order of the terminations.", "The slab is bare and stoichiometric. A learned potential (PET-OMat) chose its cut and starting positions, from which r²SCAN relaxed it, with its middle held. A reconstruction may have been missed."], "caution": "Some of these results are doubtful; see the notes after them.", "values": {"mean_surface_energy_J_per_m2": 0.91, "ionisation_energy_eV": null, "electron_affinity_eV": null, "mean_tensile_surface_stress_averaged_over_directions_N_per_m": 0.4, "outer_atoms_move_out_from_slab_middle_A": [{"P": -0.09}, {"La": -0.37}]}, "structure": {"cell": {"a": 12.598, "b": 14.034, "c": 8.881, "beta": 134.65}, "sites": [["La", "4a", 0, 0.0376, 0], ["La", "4a", 0.1036, 0.4572, 0.9107], ["La", "4a", 0.1766, 0.2279, 0.7529], ["La", "4a", 0.3802, 0.1919, 0.5569], ["P", "4a", 0.0639, 0.1332, 0.3556], ["P", "4a", 0.2046, 0.3794, 0.3185], ["P", "4a", 0.294, 0.1289, 0.1459], ["P", "4a", 0.3135, 0.0346, 0.9538], ["P", "4a", 0.3213, 0.3722, 0.6552], ["P", "4a", 0.3954, 0.3691, 0.105], ["P", "4a", 0.4619, 0.2443, 0.3068], ["P", "4a", 0.4652, 0.1152, 0.9607]], "relaxed_in": "r²SCAN", "starting_structure": "a measured one from the Crystallography Open Database", "slab": {"atoms": 120, "thickness_A": 23.5, "surface_cell": {"a": 9.44, "b": 12.6, "gamma": 90.4}}}, "ground_state": {"method": "r²SCAN", "program": "dft", "energy_above_hull_meV_per_atom": 0, "magnetic_order": "none"}, "notes_on_the_results": {"notes": ["Once relaxed, the slab seems to have an electric field inside, which tilts its levels from one face to the other. So its levels are unreliable, and aren't given as values.", "Relaxing forms new P–P bonds of 2.16 Å in place of severed ones.", "The slab has next to no gap, because its faces have states of their own or charge passes between them. Moments or a larger reconstruction could open a gap and lower the energy.", "Another cut of this face, which the learned potential puts about as low or lower, wasn't calculated to the end or failed a check.", "The remaining notes are on the crystal's structure and ground state.", "At its size, the gap in r²SCAN is typically 20 to 40% too narrow, by our tests, and can be under half the real one."]}, "run_times": {"this_property": ["The learned potential PET-OMat, first guess at the structure, which DFT may not use (24 atoms): 8 s on 4 vCPUs (AMD EPYC).", "The learned potential PET-OMat, screening and relaxations of candidate slabs, 5 runs: from 61 s (at most 128 atoms, 1 face) to 4.6 min (at most 128 atoms, 12 faces) on 16 vCPUs, summing to 11 min.", "r²SCAN single point, 31 runs: from 20 s (48 atoms, 4 k-points, cell with vacuum) to 5.7 min (72 atoms, 42 k-points, cell with vacuum) on 16 vCPUs (AMD EPYC), summing to 79 min.", "r²SCAN single point, 5 runs (cell with vacuum): from 5.5 min (120 atoms, 30 k-points) to 9.9 min (144 atoms, 24 k-points) on 32 vCPUs (AMD EPYC), summing to 36 min.", "r²SCAN relaxation in a fixed cell, 10 runs (cell with vacuum): from 84 s (48 atoms, 9 k-points, 8 steps) to 9.0 min (96 atoms, 6 k-points, 14 steps) on 16 vCPUs (AMD EPYC), summing to 45 min.", "r²SCAN single point with band energies, 3 runs (cell with vacuum): from 3.2 min (72 atoms, 16 k-points, bands at 20 k-points) to 8.6 min (144 atoms, 6 k-points, bands at 14 k-points) on 16 vCPUs (AMD EPYC), summing to 20 min.", "r²SCAN single point with band energies, 2 runs (24 atoms, bands at 1 k-point): 39 s (3×3×3 k-mesh) and 55 s (36 k-points) on 4 vCPUs (AMD EPYC).", "r²SCAN single point with band energies (120 atoms, 30 k-points, bands at 14 k-points, cell with vacuum): 7.2 min on 32 vCPUs (AMD EPYC).", "HSE06 single point with band energies (24 atoms, 3×3×3 k-mesh, bands at 1 k-point): 44 s on 32 vCPUs (AMD EPYC).", "HSE06 single point, 2 runs (cell with vacuum): 63 min (72 atoms, 6 k-points) and 2.4 h (96 atoms, 4 k-points) on 32 vCPUs.", "HSE06 single point, 2 runs (48 atoms, cell with vacuum): 22 min (4 k-points) and 90 min (9 k-points) on 16 vCPUs (AMD EPYC).", "Together these used 204 vCPU-hours.", "These runs were for 8 cuts of its faces together."]}}